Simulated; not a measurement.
{"formula": "UZr3N4", "space_group": "P2/c", "property": "magnetic ground state among collinear orders", "method": {"name": "r²SCAN", "program": "dft", "known_error": "On compounds of Ce, Yb and the actinides in our tests, it told rightly whether a magnet has a net moment or is an antiferromagnet in 29 of 41, and gave moments to 30 of 43 that have no magnetic order."}, "notes": ["The moments are spins alone, and a site's is that within a sphere whose radius is about 0.4 of its atom's shortest bond.", "A label such as Zr1 counts that element's sites, in the structure's order.", "The values with spin–orbit coupling rest on a further run, with no atom moved and the spins started along c. All the others leave it out. A small change in an actinide's spin doesn't show that the coupling matters little.", "A partly filled 5f shell has several states in r²SCAN, and a calculation can end in one that is up to 0.1 eV per atom above the lowest, with another gap and another ranking of the magnetic orders. In our tests, r²SCAN's volumes for metals with moments on uranium ran from 4% too small to 7% too large. In our tests against measurement, r²SCAN bound U₂N₃ too strongly, by 0.12 to 0.15 eV per atom, though it had UN's formation energy right.", "The moments on uranium are the spins alone, without the orbital moment, which opposes the spin and is usually as large or larger. The real moments on uranium, and their order, may be quite different, and in many such metals they vanish.", "DFT can miss strong correlation in the 5f bands of uranium, so the real states at the Fermi level may be quite different.", "r²SCAN can give a metal moments that are too large, or that the real one lacks, and can choose the wrong order."], "caution": "Some of these results are doubtful; see the notes after them.", "values": {"magnetic_order": "antiferromagnetic", "kind_of_order_is_decided_in_this_method": false, "net_moment_μB_per_formula_unit": 0.0, "site_moments_μB": {"U": [1.2, -1.2], "Zr1": [0.04, -0.04], "N2": [0.04, -0.04]}, "with_spin_orbit": {"sizes_of_spin_moments_μB": {"U": 0.98}}, "without_it_on_the_same_k_points": {"sizes_of_spin_moments_μB": {"U": 1.21}}, "list_of_orders": [{"order": "the ground state's order (spins opposed in none of the U–U pairs at 3.29 Å, half at 5.69 Å and all at 5.74 Å)", "energy_meV_per_magnetic_atom": -3.7}, {"order": "parallel spins", "energy_meV_per_magnetic_atom": 0}, {"order": "spins opposed in none of the U–U pairs at 3.29 Å, none at 5.69 Å and all at 5.74 Å", "energy_meV_per_magnetic_atom": 3.3}, {"order": "spins opposed in none of the U–U pairs at 3.29 Å, half at 5.69 Å and none at 5.74 Å", "energy_meV_per_magnetic_atom": 4.0}, {"order": "spins opposed in all of the U–U pairs at 3.29 Å, none at 5.69 Å and half at 5.74 Å (0.9 μB on U)", "energy_meV_per_magnetic_atom": 77}]}, "structure": {"cell": {"a": 5.747, "b": 6.571, "c": 5.687, "beta": 109.29}, "sites": [["U", "2e", 0, 0.1255, 0.25], ["Zr", "2e", 0, 0.6261, 0.25], ["Zr", "2f", 0.5, 0.3784, 0.25], ["Zr", "2f", 0.5, 0.8727, 0.25], ["N", "4g", 0.2534, 0.3765, 0.5009], ["N", "4g", 0.2613, 0.1298, 0.0027]], "relaxed_in": "r²SCAN", "starting_structure": "a calculated one from the Alexandria database"}, "ground_state": {"method": "r²SCAN", "program": "dft", "energy_above_hull_meV_per_atom": 38}, "notes_on_the_results": {"notes": ["By their coarse meshes of k-points, the list's energies can be several meV off.", "The magnetic order is undecided, since the lowest states are too close to rank with confidence. One of them has a net moment of 1.5 μB per formula unit, and the values are for another. Spins are parallel out to 3.29 Å, and opposed in half of the U–U pairs at 5.69 Å and in all at 5.75 Å. The spins form (110) layers 1.1 to 3.1 Å apart, two up and two down.", "This is the lowest state found from 14 collinear starts. The list's distances and energies, per U, are from rougher runs with fewer k-points, on the structure relaxed from parallel spins. With the two compared states relaxed and with the full k-points, this state lies 1.6 meV per U below parallel spins. The list leaves out further states, from +9.5 up."]}}